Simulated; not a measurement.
{"formula": "Ti4SnTe8", "space_group": "R-3m", "property": "orbital make-up of the electronic states", "method": {"name": "r²SCAN+rVV10, with Löwdin's projections of the states", "program": "our DFT code", "known_error": "In our tests on 61 crystals, our DFT code and VASP agreed within 0.05 eV on a centre and 1 point on a share nine times in ten, but another choice of orbitals often changes a share by 10 to 60% of itself, and typically moves a centre by 0.1 eV, or by 0.3 for an early metal's d and 0.7 for a metal's p."}, "notes": ["Our DFT code projects the states on free atoms' orbitals, made orthogonal by Löwdin's method, and our own script averages over energy, so counts and shares are approximate.", "A shell's centre is the mean energy of the middle 80% of its filled states, over all its element's atoms, and its marks are the means around their 10% and 90% points. Its count includes its share of the bonds, so a formally empty shell has one too.", "Energies are from the Fermi level, and states are counted down to −17 eV. A shell may have gaps between its marks, so its centre is a mean and needn't be a level. Weight in a distant band can pull a mark far out, and the centre too.", "Densities of states are of both spins, and are converged to about 5%, except beside narrow peaks and in dips. Those at the Fermi level are averaged over about 0.1 eV, so beside a steep edge they take in its tail.", "The rest of the states lies in shells that aren't named, such as most elements' outer s, or in no orbital, as between the atoms. Most metals' empty p shells aren't projected on, so their neighbours' counts and shares take in part of that weight.", "These states are calculated without spin–orbit coupling, which would split Sn 5p and Te 5p.", "The remaining notes are on the crystal's structure and ground state.", "r²SCAN+rVV10 can give a metal moments that are too large, or that the real one lacks, and can choose the wrong order."], "caution": "The crystal's structure or ground state is in some doubt; see the notes after the results.", "values": {"filled_shells": {"Ti 3d": {"electrons_per_atom": 2.8, "centre_eV": -2.27, "lower_mark_eV": -5.6, "upper_mark_eV": -0.3}, "Sn 5s": {"electrons_per_atom": 1.8, "centre_eV": -6.76, "lower_mark_eV": -11.1, "upper_mark_eV": -1.5}, "Sn 5p": {"electrons_per_atom": 1.9, "centre_eV": null, "lower_mark_eV": null, "upper_mark_eV": -2.5}, "Te 5s": {"electrons_per_atom": 1.8, "centre_eV": -11.49, "lower_mark_eV": -12.4, "upper_mark_eV": -9.0}, "Te 5p": {"electrons_per_atom": 4.4, "centre_eV": -3.03, "lower_mark_eV": -4.9, "upper_mark_eV": -1.4}}, "states_at_the_fermi_level_per_eV_per_atom": 0.56, "mean_states_per_eV_per_atom_in_ranges_from_the_fermi_level": {"−1.5 to 0 eV": 0.4, "−0.3 to 0 eV": 0.4, "0 to 0.3 eV": 0.57, "0 to 1.5 eV": 1.06}, "shares_at_the_fermi_level_percent": {"Ti 3d": 80, "Te 5p": 14, "Sn 5p": 2, "Te 5s": 1, "the rest": 3}, "states_at_the_fermi_level_per_eV_per_atom_of_its_element": {"Ti 3d": 1.46, "Sn 5s": 0.027, "Sn 5p": 0.14, "Te 5s": 0.009, "Te 5p": 0.12}}, "structure": {"cell": {"a": 7.724, "c": 22.218}, "sites": [["Ti", "3a", 0, 0, 0], ["Ti", "9e", 0.5, 0, 0], ["Sn", "3b", 0, 0, 0.5], ["Te", "6c", 0, 0, 0.2577], ["Te", "18h", 0.1645, 0.8355, 0.0756]], "relaxed_in": "r²SCAN+rVV10", "starting_structure": "a calculated one from the Alexandria database"}, "ground_state": {"method": "r²SCAN+rVV10", "program": "our DFT code", "energy_above_hull_meV_per_atom": 64, "magnetic_order": "ferromagnetic", "kind_of_order_is_decided_in_this_method": false}, "notes_on_the_results": {"notes": ["Part of Sn 5p lies far down, among the s bands, which pull its lower mark down to −11.8 eV, and can pull its centre too, which comes out at −5.46 eV, so neither is given as a value.", "Within 1.5 eV of the Fermi level the density of states, per eV and atom and averaged over about 0.1 eV, is highest (1.54) at +0.75 eV. Within 1.5 eV of the Fermi level it is lowest (0.20) at −0.65 eV.", "The remaining notes are on the crystal's structure and ground state.", "The magnetic order is undecided, since the lowest states are too close to rank with confidence."]}, "run_times": {"this_property": ["Our DFT code, r²SCAN+rVV10 single point with density of states (13 atoms, 6×6×6 k-mesh, 10×10×10 k-mesh for the density of states, spin-polarised): 81 s on 16 vCPUs (AMD EPYC)."]}}